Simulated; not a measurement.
{"property": "capture of carriers at a defect's level", "host": "β-Si₃N₄", "formula": "Si3N4", "space_group": "P6_3/m", "defect": "C on a site of N next to Mg on a site of Si", "symbol": "C_N–Mg_Si", "level": "(-1/-2)", "lies_on": "site 2 of N's 2 kinds (3 Si at a mean 1.74 Å in the crystal)", "method": "Every value is calculated by DFT, and not measured, in our plane-wave PAW DFT code. Each is under its method's name: the screened hybrid HSE06; DD-r²SCAN, which is r²SCAN with a share of 1/ε∞ = 0.248 of unscreened exact exchange; the middle-range hybrid HISS; or plain r²SCAN, whose gap is too narrow. The cell has 168 sites, on r²SCAN's lattice, with one mean-value k-point and smooth cutoffs centred on 480 eV (HSE06 and HISS) and 510 eV (DD-r²SCAN and r²SCAN). Each charge's start came from a search of many sites, shapes and spins in r²SCAN and HSE06, on an earlier build. HSE06 relaxed those starts. To find two states that a downhill path joins, one charge's structure is then given the other charge and relaxed. Each method relaxed both states at those spins, and followed each along the line through the minima, with closed shells kept unpolarised. Lower electronic states were searched for at both minima's structures, and not at the other points. The points take a looser SCF tolerance than the default, which moved a test's energy by under 0.2 meV. Where the carrier leaves its orbital on the defect, the difference of the two curves is extended as a straight line. Levels have Kumagai and Oba's correction (Phys. Rev. B 89, 195205), and count from that method's own band edges. The ions beyond the cell are added, as a second vibration that a point charge displaces, to the relaxation energies, Huang–Rhys factors, light, barriers and cross-sections. Cross-sections follow Alkauskas, Yan and Van de Walle (Phys. Rev. B 90, 075202), on each method's anharmonic curves. All take HSE06's electron–phonon coupling with the bands within 26 meV of the edge, uncorrected for the cell's charge, and a point charge's Sommerfeld factor at HSE06's harmonic mean mass. That analysis is by our own code. There is no spin–orbit coupling, dispersion term, vibrational entropy or narrowing of the gap by vibrations.", "lab_check": {"result": "This kind missed most of the marks that were set before it was compared with measurements. Only its levels passed. The figures are HSE06's, mostly for Si, Ge and GaN, and no gate oxide or silicon nitride was checked.", "levels": "Passed in HSE06 and DD-r²SCAN, and missed in the other two. 55 of 57 were found, and missed by 0.13 eV on average (10% of the gap), and by up to 0.67. DD-r²SCAN's missed by 0.13, HISS's by 0.18 and r²SCAN's by 0.28. Differences within a host missed by 0.14 eV, which is 90% of their mean size, though those over 0.2 eV had the right sign in 93% of pairs. The only three in oxides (Ga₂O₃ and ZnO) were all about 0.4 eV too shallow (34 to 71% of their depth). HSE06's gaps of GaN and AlN are 8% too narrow, and the other hybrids' 5 to 16% too wide. Oxides' gaps may be further off.", "relaxation_energies": "Missed. 20 were too large by 0.17 eV on average (53% of the measured mean), as an offset and not a factor, and the other hybrids' were larger still. In GaN about 0.07 eV of that comes from how the measured ones are defined. Changes within a host were good to 28%, and those over 0.1 eV had the right sign in 96% of pairs. Ten phonon energies were 37% too low, largely as they leave out the ions beyond the cell.", "light": "Missed. All 16 energies were too low, by 0.45 eV on average (17%; DD-r²SCAN's missed by 12% and HISS's by 11%) and by up to 1.3 in ZnO, though changes over 0.2 eV within a host all had the right sign. Ten widths in GaN were within 11% on average, but their order was unreliable.", "cross_sections": "Missed badly. 30 of 44 got a value. The 16 that release under three times their relaxation energy were off by a median factor of 10, and by up to 10⁵. The other 14 were off by a median factor of about 6,000, and by up to 10¹⁰ or more, nearly all too low, as were all 7 at attractive centres.", "barriers": "Missed. The cross-sections' own had a value for only 11, which missed by 0.02 eV on average, or as much as their size. Of the 16 classical barriers on the curves, 8 were under 0.1 eV, and the rest were 0.12 to 2.3 eV. So a high barrier or a small cross-section here doesn't show that the real capture is slow."}, "known_error": "A random sample, of 69 levels of 25 defects, was repeated in HSE06 in a cell about twice as large, at one k-point. In gaps over 2 eV the levels moved by 0.3% of the gap on average, the relaxation energies by 1.5% of their mean and the barriers by 5% of theirs. In narrower gaps those were 1.3%, 7% and 27%, the last mostly in a few cases. Cross-sections typically moved under twofold, but at worst by over 10⁵ (in Ge). By the later, fuller set of those repeats, about one in nine distances between the minima, and one in seven Huang–Rhys factors, moved by 10% or more. Searching 26 crossings in all coordinates changed their barriers by about 20% of their mean, and lowered 5 by over 0.1 eV. In a small cell, VASP's HSE06 repeated 172 sums of the two relaxation energies to 0.3% of their mean in the wider gaps, and to 0.5% in the narrower. In one more it ended in another electronic state, and was 55% higher. A barrier that rests on an extended curve is rough. Searching 61 defects again, with three times the random moves, found a lower state at 7 of their 183 stable charges (4%).", "definitions": "Q is the mass-weighted distance along the straight line from the higher charge's minimum (x = 0) to the lower's (x = 1). A charge's relaxation energy is its energy at the other's structure above its own minimum. Its phonon energy is from the cell's curvature along Q about that minimum, and its Huang–Rhys factor counts the phonons in its relaxation. A barrier on the curves is the least classical energy at which the two states meet, with the carrier at its band's edge. Tunnelling or a crossing off the line can make a real activation energy far lower, and a repulsive centre's field adds to it. Marcus's is (released − λ)²/4λ, for the mean relaxation energy λ, where the two are within twofold. A capture is inverted if it releases more than the final charge's relaxation energy. Light's energies are vertical ones, between the level and that band's edge. They're given where they lie in the gap and both charges keep the carrier on the defect, and don't show that it glows. A width is at half height, for a Gaussian. It takes one vibration along the line for all those in the cell, and so is narrower than they would give wherever soft and stiff ones both take part. A cross-section is for direct capture by many phonons alone, into one final structure, and is the coefficient over √(3kT/m), with the density-of-states mass. It leaves out capture through excited or hydrogen-like states, other vibrations, Auger capture and light, so a real one can be far larger. The carrier is taken to be in its band, though many oxides trap holes by themselves. A host's atom between the sites, with an empty site beside it, has sometimes just swung aside by about 1 Å, with its bonds whole. A small v is a vacancy.", "notes_with_values_in_HSE06_unless_they_name_another_method": ["Some of these results are doubtful; see the notes after them."], "band_gap_eV": {"HSE06": 5.77, "DD-r²SCAN": 6.95, "HISS": 6.62, "r²SCAN": 4.99}, "level_above_valence_band_eV": {"HSE06": 1.51, "DD-r²SCAN": 1.89, "HISS": 1.9, "r²SCAN": 0.98}, "distance_between_the_minima_u½Å": {"HSE06": 1.06, "DD-r²SCAN": 1.03, "HISS": 1.04, "r²SCAN": 0.9}, "longest_move_of_an_atom_Å": {"HSE06": 0.1, "DD-r²SCAN": 0.09, "HISS": 0.09, "r²SCAN": 0.09}, "part_of_each_relaxation_energy_from_ions_beyond_the_cell_eV": 0.21, "states": [{"charge": -1, "net_spin_μB": 0, "structure_in_HSE06": "One C lies on a 3-fold site of N, with 2 Si at 1.81 Å and 1 Mg at 2.11 Å. One Mg lies on a 4-fold site of Si, with 3 N at 1.90 to 1.93 Å and 1 C at 2.11 Å. Those two atoms are 2.11 Å apart.", "relaxation_energy_eV": {"HSE06": 0.58, "DD-r²SCAN": 0.64, "HISS": 0.72, "r²SCAN": 0.43}, "phonon_energy_meV": {"HSE06": 54, "DD-r²SCAN": 59, "HISS": 63, "r²SCAN": 48}, "Huang_Rhys_factor": {"HSE06": 8.6, "DD-r²SCAN": 9.0, "HISS": 9.8, "r²SCAN": 6.1}}, {"charge": -2, "net_spin_μB": 1, "structure_in_HSE06": "One C lies on a 3-fold site of N, with 2 Si at 1.74 Å and 1 Mg at 2.03 Å. One Mg lies on a 4-fold site of Si, with 3 N at 1.93 to 1.94 Å and 1 C at 2.03 Å. Those two atoms are 2.03 Å apart.", "relaxation_energy_eV": {"HSE06": 0.66, "DD-r²SCAN": 0.72, "HISS": 0.78, "r²SCAN": 0.51}, "phonon_energy_meV": {"HSE06": 59, "DD-r²SCAN": 64, "HISS": 68, "r²SCAN": 56}, "Huang_Rhys_factor": {"HSE06": 9.3, "DD-r²SCAN": 9.5, "HISS": 10.0, "r²SCAN": 6.9}}], "electron_capture": {"reaction": "C_N–Mg_Si(-1) + e⁻ → C_N–Mg_Si(-2)", "centre": "repulsive", "energy_released_eV": {"HSE06": 4.25, "DD-r²SCAN": 5.06, "HISS": 4.72, "r²SCAN": 4.01}, "barrier_on_the_curves_eV": {"HSE06": "over 2.5", "DD-r²SCAN": "over 2.5", "HISS": "over 2.5", "r²SCAN": "over 2.5"}, "Marcus's_barrier_eV": {"HSE06": "over 2.5", "DD-r²SCAN": "over 2.5", "HISS": "over 2.5", "r²SCAN": "over 2.5"}, "emitted_light_eV": {"HSE06": 3.59, "DD-r²SCAN": 4.34, "HISS": 3.94, "r²SCAN": 3.5}, "its_width_at_0_K_eV": {"HSE06": 0.55, "DD-r²SCAN": 0.58, "HISS": 0.6, "r²SCAN": 0.5}, "absorbed_light_that_frees_the_carrier_eV": {"HSE06": 4.84, "DD-r²SCAN": 5.7, "HISS": 5.45, "r²SCAN": 4.43}, "doubts_on_the_cross_section": "In HSE06 the capture releases over three times its relaxation energy, where one vibration gives far too little, and other routes usually take over.", "direct_multiphonon_cross_section_at_300_K_cm²": {"HSE06": "under 1e-24", "DD-r²SCAN": "under 1e-24", "HISS": "under 1e-24", "r²SCAN": "under 1e-24"}, "in_HSE06": {"coupling_eV_per_u½Å": 0.004, "coupling_taken_at": "C_N–Mg_Si(-2)", "Sommerfeld_factor_at_300_K": 0.0019}}, "hole_capture": {"reaction": "C_N–Mg_Si(-2) + h⁺ → C_N–Mg_Si(-1)", "centre": "attractive", "energy_released_eV": {"HSE06": 1.51, "DD-r²SCAN": 1.89, "HISS": 1.9, "r²SCAN": 0.98}, "Marcus's_barrier_eV": {"HSE06": 0.32, "DD-r²SCAN": 0.54, "HISS": 0.44, "r²SCAN": 0.14}, "emitted_light_eV": {"HSE06": 0.93, "DD-r²SCAN": 1.25, "HISS": 1.18, "r²SCAN": 0.55}, "its_width_at_0_K_eV": {"HSE06": 0.5, "DD-r²SCAN": 0.53, "HISS": 0.56}, "absorbed_light_that_frees_the_carrier_eV": {"HSE06": 2.17, "DD-r²SCAN": 2.61, "HISS": 2.68, "r²SCAN": 1.49}, "doubts_on_the_cross_section": "An attractive centre often captures much faster through its hydrogen-like states. A value over 4.2e-14 cm² passes what s-wave scattering allows at 300 K, so it only shows that the capture is very fast.", "direct_multiphonon_cross_section_at_300_K_cm²": {"HSE06": 2.7e-15, "DD-r²SCAN": 1.1e-16, "HISS": 5.3e-16, "r²SCAN": 4.7e-14}, "its_range_among_the_hybrids_in_decades": 1.4, "in_HSE06": {"coupling_eV_per_u½Å": 0.09, "coupling_taken_at": "C_N–Mg_Si(-1)", "Sommerfeld_factor_at_300_K": 41.0, "coefficient_at_300_K_cm³_per_s": 3.1e-08, "cross_section_cm²": {"150 K": 4.2e-15, "450 K": 2.7e-15}, "its_activation_energy_near_300_K_eV": -0.01}}, "agreement_between_methods": {"the_level_lies": {"in the gap's lower half": "HSE06, DD-r²SCAN, HISS and r²SCAN"}, "the_lower_barrier_on_the_curves_is": {"the hole's": "HSE06, DD-r²SCAN, HISS and r²SCAN"}, "the_electron's_capture_is": {"inverted": "HSE06, DD-r²SCAN, HISS and r²SCAN"}, "the_hole's_capture_is": {"inverted": "HSE06, DD-r²SCAN, HISS and r²SCAN"}, "range_of_λ_among_the_hybrids_as_percent_of_its_mean": 19}, "atoms_in_HSE06": {"orbital_that_takes_the_carrier": "By Löwdin's projections at x = 0.5 and one k-point, which can make like atoms differ, it has 68% on C1 (mostly p), and 2% on the half of the atoms that is furthest from the defect.", "bonds_and_near_distances_that_change_most_Å_from_-1_to_-2": ["C1–Mg1 2.108 → 2.028", "Si2–C1 1.806 → 1.744", "Si1–C1 1.806 → 1.744", "N1–Mg1 1.905 → 1.931", "Si1–N4 1.729 → 1.755", "Si2–N5 1.728 → 1.755"], "columns": "atom | place at x = 0, in Å from the defect's middle | move to x = 1, in Å | moments at x = 0 and 1, in μB | Bader charges likewise", "nearest_atoms": ["C1 | -0.12 1.05 0.00 | 0.05 -0.01 0.00 | 0.00 0.60 | -1.75 -2.26", "Mg1 | 0.12 -1.05 0.00 | 0.04 0.07 0.00 | 0.00 0.04 | 1.69 1.68", "Si1 | -0.07 1.97 1.55 | 0.00 -0.03 -0.06 | 0.00 0.08 | 3.14 3.13", "Si2 | -0.07 1.97 -1.55 | 0.00 -0.03 0.06 | 0.00 0.08 | 3.14 3.13", "N1 | -1.71 -1.57 -0.01 | 0.03 0.01 0.00 | 0.00 0.01 | -2.38 -2.38", "N2 | 1.10 -1.24 1.65 | -0.03 -0.09 0.02 | 0.00 0.01 | -2.35 -2.38", "N3 | 1.10 -1.24 -1.65 | -0.03 -0.09 -0.03 | 0.00 0.01 | -2.36 -2.38", "N4 | -0.05 0.98 2.98 | 0.01 0.00 -0.01 | 0.00 0.00 | -2.40 -2.40", "N5 | -0.05 0.98 -2.97 | 0.01 0.00 0.01 | 0.00 0.00 | -2.40 -2.40"]}, "curves_in_HSE06": {"columns": "x | Q in u½Å | the cell's energy in eV above its own minimum, of C_N–Mg_Si(-1) | of C_N–Mg_Si(-2). Brackets mark a point that the curve leaves out, as one charge's electrons are changing their state there or before it, and a dash one that wasn't obtained.", "points": ["-2.59 | -2.74 | 2.598 | 5.417", "-1.90 | -2.01 | 1.399 | 3.609", "-1.24 | -1.32 | 0.601 | 2.208", "-0.61 | -0.64 | 0.142 | 1.152", "0.00 | 0.00 | 0.000 | 0.456", "0.25 | 0.26 | 0.024 | 0.259", "0.50 | 0.53 | 0.095 | 0.116", "0.75 | 0.79 | 0.213 | 0.029", "1.00 | 1.06 | 0.377 | 0.000", "1.55 | 1.64 | 0.889 | 0.144", "2.11 | 2.24 | 1.628 | 0.607", "2.68 | 2.84 | (2.573) | 1.406", "3.27 | 3.46 | (3.767) | 2.603"]}, "host_crystal": {"primitive_cell_Å": ["0.0000 0.0000 -2.9061", "3.8027 -6.5865 0.0000", "-7.6055 0.0000 0.0000"], "supercell_matrix": [[0, 2, 1], [0, 1, -1], [-4, -1, 0]], "nearest_image_Å": 13.2, "means_over_directions_in_r²SCAN": {"optical_permittivity": 4.02, "static_permittivity": 7.75, "mean_longitudinal_optical_phonon_meV": 130}, "masses_of_one_band_and_valley_in_HSE06": {"electron": {"density_of_states": 0.71, "harmonic_mean": 0.47}, "hole": {"density_of_states": 1.0, "harmonic_mean": 0.96}}}, "notes_on_the_results": {"notes_with_values_in_HSE06_unless_they_name_another_method": ["This C_N–Mg_Si(-1) lies 1.19 eV above the lowest that was found at that charge, which lies on site 1 of N's 2 kinds (3 Si at a mean 1.73 Å in the crystal). The level between the two charges' lowest states, which needs a change of site, is at 2.70 eV from the valence band's edge.", "At its own structure C_N–Mg_Si(-1) has a lower electronic state than the one whose values are given: by 0.16 eV in HSE06 (net spin 0 μB), 0.35 eV in DD-r²SCAN (net spin 2 μB), 0.29 eV in HISS (net spin 2 μB) and 0.18 eV in r²SCAN (net spin 0 μB).", "At the other charge's structure C_N–Mg_Si(-1) has a lower electronic state than the one whose values are given: by 0.11 eV in HSE06 (net spin 0 μB), 0.28 eV in DD-r²SCAN (net spin 2 μB), 0.23 eV in HISS (net spin 2 μB) and 0.12 eV in r²SCAN (net spin 0 μB).", "In the search for starts this pair at -2 lay above its separated parts at every Fermi level, so there it isn't bound, and would last only while they can't move."]}, "run_times": ["HSE06 relaxation and search for lower electronic states in our DFT code, 4 runs (168 atoms): 19 to 111 s each on one H100.", "HSE06 in our DFT code: both charges' relaxations, the points of both curves, and the searches for lower electronic states (168 atoms): 301 s on one H100.", "HSE06 relaxation of the perfect supercell, and band edges in the primitive cell, in our DFT code (168 atoms): 27 s on one H200.", "HSE06 electron–phonon couplings with the band edges in our DFT code (168 atoms): 111 s on one H100.", "DD-r²SCAN in our DFT code: both charges' relaxations, the points of both curves, and the searches for lower electronic states (168 atoms): 269 s on one H100.", "DD-r²SCAN relaxation of the perfect supercell, and band edges in the primitive cell, in our DFT code (168 atoms): 17 s on one H200.", "HISS in our DFT code: both charges' relaxations, the points of both curves, and the searches for lower electronic states (168 atoms): 231 s on one H100.", "HISS relaxation of the perfect supercell, and band edges in the primitive cell, in our DFT code (168 atoms): 37 s on one H200.", "r²SCAN in our DFT code: both charges' relaxations, the points of both curves, and the searches for lower electronic states (168 atoms): 1,002 s on 32 vCPUs (AMD EPYC 9755).", "r²SCAN relaxation of the perfect supercell, and band edges in the primitive cell, in our DFT code (168 atoms): 12 s on 32 vCPUs (AMD EPYC)."]}